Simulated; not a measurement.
{"formula": "Sr2RuIrO6", "space_group": "R-3", "property": "surface energy and work function", "of": {"face": "(1 1 -2 0)", "termination": "2 O, with O at 0.87 Å beneath it as cut"}, "method": {"name": "r²SCAN on a slab", "program": "dft", "known_error": "In our r²SCAN tests on four faces of Fe and Ni, work functions were 0.25 to 1.0 eV too low, and Fe's mean surface energy matched measurement; other magnets' are untested."}, "notes": ["The surface stress is rough: in our test on one face of a metal, it went from 0.8 to 1.9 N/m with the mesh and the thickness.", "The moments are sizes, for each element's outermost atoms, however deep those lie. Each is within a sphere whose radius is about 0.4 of its atom's shortest bond, so a change in that bond at the face changes the value by that alone.", "The cut breaks 13.9 Sr–O (2.46 to 2.78 Å), 4.6 Ir–O (2.03 Å) and 4.6 Ru–O (1.98 Å) bonds per nm², for the two new faces together.", "The slab is bare and stoichiometric. A learned potential (PET-OMat) chose its cut and starting positions, from which r²SCAN relaxed it. A reconstruction may have been missed, and no other thickness was tried.", "The values leave out spin–orbit coupling.", "The remaining notes are on the crystal's structure and ground state.", "The magnetic orders were compared without spin–orbit coupling, which is strong on Ru and Ir, and can change which is lowest.", "r²SCAN can choose the wrong magnetic order, or give one to a crystal that really has none."], "caution": "Some of these results are doubtful; see the notes after them.", "structure": {"cell": {"a": 5.638, "c": 13.304}, "sites": [["Sr", "6c", 0, 0, 0.2506], ["Ru", "3a", 0, 0, 0], ["Ir", "3b", 0, 0, 0.5], ["O", "18f", 0.0054, 0.4385, 0.7496]], "relaxed_in": "r²SCAN", "starting_structure": "a calculated one from the Alexandria database", "slab": {"atoms": 40, "thickness_A": 11.3, "surface_cell": {"a": 5.5, "b": 7.88, "gamma": 92.0}}}, "values": {"surface_energy_J_per_m2": 1.23, "work_function_eV": 4.84, "tensile_surface_stress_averaged_over_directions_N_per_m": 0.5, "outer_atoms_move_out_from_slab_middle_A": {"O": {"least": -0.25, "greatest": 0.01}}, "moment_within_spheres_of_topmost_atoms_μB": {"Ru": 1.26, "Ir": 0.64}, "their_moment_within_spheres_in_the_crystal_μB": {"Ru": 1.33, "Ir": 0.32}}, "ground_state": {"method": "r²SCAN", "program": "dft", "energy_above_hull_meV_per_atom": 26, "magnetic_order": "ferromagnetic"}, "notes_on_the_results": {"notes": ["The slab was started in the crystal's magnetic order, and no other was tried, but the spins of some Ir atoms near a face turned over.", "The slab has a gap of 0.19 eV, at whose middle the Fermi level is taken.", "The remaining notes are on the crystal's structure and ground state.", "Without a U, the gap in r²SCAN of a compound with moments on an open d shell can be several times too narrow."]}, "run_times": {"this_property": ["The learned potential PET-OMat, first guess at the structure, which DFT may not use (10 atoms): 9 s on 4 vCPUs (AMD EPYC).", "The learned potential PET-OMat, screening and relaxations of candidate slabs, 3 runs (at most 96 atoms): from 1.7 min (1 face) to 4.9 min (13 faces) on 16 vCPUs, summing to 8.3 min.", "r²SCAN relaxation in a fixed cell, 5 runs (spin-polarised, cell with vacuum): from 79 s (30 atoms, 49 k-points, 7 steps) to 20 min (60 atoms, 28 k-points, 17 steps) on 16 vCPUs, summing to 28 min.", "r²SCAN single point, 10 runs (spin-polarised): from 35 s (10 atoms, 1,610 k-points) to 3.9 min (60 atoms, 60 k-points, cell with vacuum) on 16 vCPUs, summing to 17 min.", "r²SCAN single point with band energies, 2 runs (spin-polarised, cell with vacuum): 3.4 min (60 atoms, 60 k-points, bands at 22 k-points) and 3.8 min (40 atoms, 70 k-points, bands at 29 k-points) on 16 vCPUs.", "Together these used 16 vCPU-hours.", "These runs were for 5 cuts of its faces together."]}}